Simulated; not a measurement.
{"formula": "NbFeRuAl", "space_group": "F-43m", "property": "Mössbauer parameters", "of": {"nucleus": "57Fe"}, "method": {"name": "r²SCAN", "program": "dft", "known_error": "In our tests its isomer shifts missed 37 measured ones by 0.07 mm/s on average, and its splittings were typically a quarter off, but far more in FeSi, FeP and FeSe and where d orbitals are nearly degenerate."}, "notes": ["The parameters are for atoms at rest. Velocities are for the γ ray of 14.41 keV.", "The isomer shift is against α-iron, at room temperature, from the density at the nucleus by a straight line that is fitted to the measured shifts of 37 sites.", "The remaining notes are on the crystal's structure and ground state.", "r²SCAN puts the magnetic metals Cr, Fe and Co too low in energy beside many of their compounds, so one that has been made can seem unstable, most of all where that element is among its competing phases.", "In an intermetallic compound, boride, carbide or silicide of a transition metal, the gap in r²SCAN can be too wide as well as too narrow."], "structure": {"cell": {"a": 6.032}, "sites": [["Nb", "4a", 0, 0, 0], ["Fe", "4c", 0.25, 0.25, 0.25], ["Ru", "4d", 0.75, 0.75, 0.75], ["Al", "4b", 0.5, 0.5, 0.5]], "relaxed_in": "r²SCAN", "starting_structure": "a calculated one from the Open Quantum Materials Database"}, "values": {"sites": {"Fe": {"isomer_shift_mm_per_s": 0.19, "quadrupole_splitting_mm_per_s": 0}}}, "ground_state": {"method": "r²SCAN", "program": "dft", "energy_above_hull_meV_per_atom": 36, "magnetic_order": "none"}, "notes_on_the_results": {"notes": ["By Löwdin's projections, Fe's d orbitals hold 6.99 electrons. These counts move charge from anions to cations, so they compare only between sites with like neighbours, and to about 0.03 electron."]}, "run_times": {"this_property": ["r²SCAN single point with electric field gradients (4 atoms, 9×9×9 k-mesh): 5 s on 4 vCPUs (AMD EPYC).", "r²SCAN single point (4 atoms, 9×9×9 k-mesh): 5 s on 4 vCPUs (AMD EPYC).", "Together these used 40 vCPU-seconds."]}}